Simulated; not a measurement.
{"formula": "Cr4Al3", "space_group": "I4/mmm", "property": "optical response and colour of a metal", "method": {"name": "r²SCAN", "program": "dft", "known_error": "In our tests on 21 metals, its reflectance near 633 nm missed the measured one by 4 percentage points in the median, but by 19 to 28 in copper, TiN and AuAl₂, and in an earlier test by 38 in VN."}, "notes": ["The spectrum is that of independent particles, without local fields or spin–orbit coupling. The free electrons' damping isn't calculated, but taken as 0.1 eV. The transitions between bands are smeared by 0.1 eV, and their lifetimes, which would smooth peaks and dips, are left out.", "A reflectance is a flat surface's at normal incidence, and the colour is that of its mirror reflection in daylight. They and ε are means over polarisations. The film is free-standing and has that mean ε, and the sunlight is AM1.5G. The sphere is far smaller than the wavelength, and a value for a range is a mean over photon energy.", "These are the figures of the magnetic order that is given, and can change much with that order. The plasma energy and colour can be far off if the moments are false.", "The lowest plasmon is taken as the first energy at which ε₁ rises through zero with an ε₂ under 2, or under 5 if that zero is sharp. The strongest peak of energy loss can lie far higher. Over 8 eV ε₁ often grazes zero, so the plasmon can be many eV wide, and another zero could have counted. Its energy hasn't been tested against measurement.", "The remaining notes are on the crystal's structure and ground state.", "r²SCAN puts the magnetic metals Cr, Fe and Co too low in energy beside many of their compounds, so one that has been made can seem unstable, most of all where that element is among its competing phases.", "r²SCAN can give a metal moments that are too large, or that the real one lacks, and can choose the wrong order."], "values": {"unscreened_plasma_energy_of_free_electrons_eV": 2.27, "least_unscreened_plasma_energy_over_polarisations_eV": 1.65, "polarisation_of_plasmon_and_onset": "across c", "lowest_plasmon_eV": 18.43, "interband_onset_eV": null, "reflectance_percent": {"450 nm": 52, "550 nm": 52, "633 nm": 54, "650 nm": 54}, "permittivity_at_633_nm": {"ε1": 15, "ε2": 27}, "interband_ε2": {"0.5 eV": 5.2, "0.75 eV": 15, "1 eV": 16, "1.25 eV": 23, "1.5 eV": 28, "2 eV": 27, "3 eV": 23, "5 eV": 9.0}, "colour_CIELAB": {"L*": 78, "a*": 1, "b*": 0, "C*": 1}, "sunlight_absorbed_by_an_opaque_piece_percent": 47, "daylight_through_a_10_nm_film_percent": 17, "width_of_hyperbolic_range_eV": 0.0, "absorption_of_a_small_sphere_in_water_um2_per_um3": {"400 to 700 nm": 8.4, "700 to 1350 nm": 2.6}, "mean_interband_ε2_from_800_to_2500_nm": 18}, "structure": {"cell": {"a": 3.016, "c": 20.786}, "sites": [["Cr", "4e", 0, 0, 0.1386], ["Cr", "4e", 0, 0, 0.4257], ["Al", "2a", 0, 0, 0], ["Al", "4e", 0, 0, 0.2902]], "relaxed_in": "r²SCAN", "starting_structure": "a calculated one from the Alexandria database"}, "ground_state": {"method": "r²SCAN", "program": "dft", "energy_above_hull_meV_per_atom": 84, "magnetic_order": "antiferromagnetic"}, "notes_on_the_results": {"notes": ["The free electrons' plasma energy is 2.27 eV (2.5 across c and 1.7 along c). The plasmon is given for light polarised across c, where the crystal conducts best. That polarisation's ε₁ first rises through zero at 0.42 eV, but with an ε₂ of 11 that is too damped to count as a plasmon. The lowest zero that is sharp, or has little loss, is the plasmon at 18.43 eV.", "Up to 8 eV, the mean ε₂ of the transitions between bands has a local peak of 28 at 1.5 eV. For light polarised across c, the ε₂ of the transitions between bands is already over 1 at 0.3 eV, the lowest energy that is looked at, so no onset is given. A clear window, in which it stays under 1 just above the plasmon, is looked for only where the plasmon lies under 5 eV.", "The absorption of a small sphere of it in water has no strong, clear peak between 0.5 and 5 eV, but rises to 55 μm² per μm³ by 5 eV. The sphere's plasmon needs ε₁ near −3.5 and a small ε₂.", "From 3.36 eV to 3.78 eV, ε₁ is negative for one polarisation and positive for another, and that is the widest of several such stretches. But to count as hyperbolic it has to be larger in size than ε₂ in both, and no such range is 0.05 eV wide. Within that stretch it comes nearest at 3.68 eV, where ε is −2.3 + 19i across c and 3.2 + 25i along c."]}, "run_times": {"this_property": ["r²SCAN single point with independent-particle optics (14 atoms, 512 k-points, 100 empty bands, spin-polarised): 39 min on 16 vCPUs (AMD EPYC)."]}}